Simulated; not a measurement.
{"what": "The least recoil energy that knocks MoCl₅ off a surface, as in sputtering and in the ion step of plasma atomic layer etching", "surface": "a monolayer of MoS₂, then modified (added Cl: 12 in the cell, or 8.6 per nm²)", "kick": "It's given to the group MoCl₅, led by its Mo, along the outward normal. All its atoms get the same velocity, whereas a real collision usually hits one. Of a recoil of the Mo alone, only 35% would be the motion of the group as a whole, so its threshold could be quite different.", "series": "Other records change the material, its ending, the modifier, its coverage, the kicked atoms or the angle.", "method": "Born–Oppenheimer molecular dynamics in plane-wave PAW DFT, with r²SCAN in VASP, a cutoff of 400 eV and no dipole correction. It has Γ alone, Gaussian smearing of 0.08 eV, whose free energy it follows, and the PAW files Cl, Mo and S.", "search": "The kicked atoms are given one common velocity, and the rest start still, at 0 K. Velocity Verlet moves them on VASP's forces, with no thermostat and a time step that keeps each move under about 0.1 Å. As bonds stretch, the electrons are solved again from spin-polarised starts, and a lower state is taken. A trial near the threshold then goes back to about where that state became the lower. The energy that it still gains is added to the outward motion of the kicked atoms and their ligands. A trial ends once the leading atom has turned back, or has come clear, with whatever it carries, by 2.5 Å more than the covalent radii's sum and at least 4 Å, or by 0.8 Å less once it's over the whole slab and pulled by under 0.2 eV/Å. One that does neither in 1.6 ps or 700 steps, or that nears the slab's next image, counts as not leaving. One that is clear counts as leaving if it has energy to spare. That is its kinetic energy along the normal, less the binding that remains and the numerical drift of the total energy, of which a hot molecule, or one with atoms that weren't kicked, is charged only its rise's share. The binding comes from the slab and the fragment calculated apart, each neutral and as it stands. Kicks are tried until one that takes it off and one that doesn't lie within 6%. That assumes that a stronger kick never does less, which can fail where the atom runs into others or can take them with it. Where that seemed likely, a weaker kick was tried too.", "limits": "This is one site and one direction, and counts only the first flight. What leaves is taken to be neutral, and the electrons stay in their lowest state that was found. Their total spin is free to change, which a real flight may be too quick for, and would then cost more. There are no vibrations, which would spread the threshold, and no spin–orbit coupling, which would lower it for a heavy open-shell atom. It isn't the ion energy at which sputtering begins, since an ion passes on only part of its energy, and that has to be turned outwards.", "check_against_measurements": "Three thresholds in r²SCAN were checked against electron-beam damage. A threshold's largest part is the energy to free an atom, which was checked by 24 elements' cohesive energies, without zero-point or spin–orbit terms. In r²SCAN those are a mean of 0.36 eV (6%) off, and the differences between elements 0.51 eV (25%), of which 94% have the right sign. The three thresholds meet the marks that were set beforehand, and those differences miss theirs, of 20%. Neither check has a surface of this sort, so it's unchecked.", "slab": "Mo₁₆Cl₁₂S₃₂, over 140 Å². The sheet has the bulk crystal's lattice, and hangs free. The modified layer is the lowest, in r²SCAN+rVV10 in our DFT code, of those that learned potentials proposed after 16,082 trial structures. A plasma leaves a layer that is less ordered, and often thicker. Its lattice is r²SCAN+rVV10's, from our DFT code. Its free atoms were relaxed in r²SCAN in VASP, to a largest force of 0.03 eV/Å.", "threshold_in_r²SCAN": {"eV": 1.2, "between_eV": [1.175, 1.24], "found": "where the spare energy vanishes, by interpolation", "the_Mo_leaves_just_above_it_as": "MoCl₅", "ratio_to_the_frozen_removal_energy": 0.67}, "the_kicked_atoms": {"about": "In r²SCAN, before the kick. Bonds are judged by distance, up to 1.25 times the covalent radii's sum, but none is counted between a compound's cations, and only one for an H on a non-metal. Bader's charges scatter by about 0.1 e between like atoms.", "kicked_mass_Da": 273.2, "depth_of_the_Mo_under_the_highest_atom_Å": 1.66, "bonds_to_the_rest_Å": {"Mo–S": [2.49]}, "bonds_within_the_group_Å": {"Mo–Cl": [2.29, 2.29, 2.3, 2.31, 2.45]}, "Bader_charges_e": {"the_kicked_Mo": 1.83, "the_whole_group": -0.2, "mean_of_the_atoms_that_hold_it": {"S": -0.21}}, "the_slab's_gap_on_these_k_points_eV": 0.16, "the_slab's_moment_μB": 3.75}, "frozen_removal_energy": {"about": "The energy to take the kicked atoms far away with every atom frozen, theirs and the slab's, as single points on the r²SCAN structure. The slab and the free atoms are each neutral, and each the lowest that a few starting spins led to. The other methods start from r²SCAN's electronic states, and only rVV10 has long-range dispersion. Nothing relaxes, so it's more than a desorption energy.", "eV": {"r²SCAN": 1.79, "r²SCAN+rVV10": 2.41, "PBEsol": 1.87, "RPBE": 0.7, "HSE06": 1.4}, "the_methods": "agree that it costs energy", "spread_eV": 1.72, "spread_%_of_r²SCAN's": 95.8, "moments_in_r²SCAN_μB": {"free MoCl₅": 1, "the slab that is left": 2.99}}, "trials_in_r²SCAN": [{"kick_eV": 1.175, "outcome": "MoCl₅ comes clear, but would fall back", "after_fs": 1507, "steps_calculated": 357, "highest_rise_of_the_group's_centre_Å": 4.77, "kinetic_energy_along_the_normal_eV": 0.06, "binding_that_remains_eV": 0.09, "spare_eV": -0.06, "drift_of_the_total_energy_%_of_the_kick": 2.9}, {"kick_eV": 1.24, "outcome": "MoCl₅ leaves", "after_fs": 980, "steps_calculated": 233, "highest_rise_of_the_group's_centre_Å": 4.07, "kinetic_energy_along_the_normal_eV": 0.14, "binding_that_remains_eV": 0.05, "spare_eV": 0.1, "drift_of_the_total_energy_%_of_the_kick": -0.9}, {"kick_eV": 1.275, "outcome": "MoCl₅ leaves", "after_fs": 1082, "steps_calculated": 257, "highest_rise_of_the_group's_centre_Å": 4.53, "kinetic_energy_along_the_normal_eV": 0.14, "binding_that_remains_eV": 0.07, "spare_eV": 0.09, "drift_of_the_total_energy_%_of_the_kick": -2.3}, {"kick_eV": 1.686, "outcome": "MoCl₅ leaves", "after_fs": 649, "steps_calculated": 155, "highest_rise_of_the_group's_centre_Å": 4.21, "kinetic_energy_along_the_normal_eV": 0.41, "binding_that_remains_eV": 0.06, "spare_eV": 0.39, "drift_of_the_total_energy_%_of_the_kick": -1.8}, {"kick_eV": 2.81, "outcome": "MoCl₅ leaves", "after_fs": 334, "steps_calculated": 81, "highest_rise_of_the_group's_centre_Å": 3.66, "kinetic_energy_along_the_normal_eV": 1.41, "binding_that_remains_eV": 0.08, "spare_eV": 1.37, "drift_of_the_total_energy_%_of_the_kick": -1.3}], "the_slowest_flight_that_left": {"about": "In r²SCAN, after the kick of 1.24 eV. The rise, the kinetic energy and the pull are along the normal, for the centre of mass of the kicked atoms with any ligands that hung on them, less any that have broken away. Their moment is that within the PAW spheres, which hold only part of it.", "columns": ["fs", "rise_Å", "kinetic_energy_eV", "the_cell's_potential_energy_eV", "pull_back_eV_per_Å", "moment_μB"], "rows": [[58.47, 0.51, 0.82, 0.33, 1.1, 0.82], [139.15, 1.01, 0.35, 0.65, 0.63, 0.87], [253.81, 1.51, 0.24, 0.82, 0.09, 0.9], [385.46, 2.01, 0.17, 0.78, 0.08, 0.92], [529.84, 2.5, 0.18, 0.8, -0.08, 0.92], [665.73, 3.0, 0.19, 0.76, 0.03, 0.91], [810.12, 3.51, 0.16, 0.82, 0.05, 0.92], [958.75, 4.0, 0.14, 0.86, 0.06, 0.92]], "hardest_pull_eV_per_Å": 1.1, "at_a_rise_of_Å": 0.47, "as_MoCl₅_comes_clear": {"angle_from_the_normal_deg": 8, "kinetic_energy_of_its_sideways_motion_eV": 0.0, "kinetic_energy_of_its_rotation_and_vibration_eV": 0.1, "kinetic_energy_of_the_slab_eV": 0.13, "largest_move_of_an_atom_of_the_slab_Å": 0.67}}, "tests_of_the_method": {"The frozen removal energy in r²SCAN on a shifted 2×2 mesh": {"eV": 1.81, "difference_eV": 0.02, "difference_%": 1.1}}, "structure": {"about": "In Å, with atoms counted from 0.", "cell": [[12.693, 0.0, 0.0], [-6.346, 10.992, 0.0], [0.0, 0.0, 22.2]], "symbols": ["S", "S", "S", "S", "S", "S", "S", "S", "S", "S", "S", "S", "S", "S", "S", "S", "Mo", "Mo", "Mo", "Mo", "Mo", "Mo", "Mo", "Mo", "S", "S", "S", "S", "S", "S", "S", "S", "Cl", "Cl", "Cl", "Cl", "Cl", "Cl", "Mo", "Mo", "Mo", "Mo", "Mo", "Mo", "Mo", "Mo", "S", "S", "S", "S", "S", "S", "S", "S", "Cl", "Cl", "Cl", "Cl", "Cl", "Cl"], "positions": [[1.563, 0.952, 1.873], [0.065, 3.76, 2.215], [-1.547, 6.408, 1.991], [-3.119, 9.15, 1.878], [4.801, 0.891, 1.888], [3.058, 3.751, 2.069], [1.591, 6.444, 2.056], [0.021, 9.149, 1.977], [7.972, 0.912, 1.991], [6.402, 3.654, 1.878], [4.736, 6.448, 1.874], [3.238, 9.256, 2.215], [11.111, 0.948, 2.056], [9.541, 3.653, 1.977], [7.974, 6.388, 1.889], [6.23, 9.248, 2.071], [-0.043, 1.861, 3.51], [-1.647, 4.59, 3.585], [-3.189, 7.35, 3.488], [-4.661, 10.13, 3.403], [3.178, 1.75, 3.407], [1.162, 3.623, 8.688], [-0.014, 7.376, 3.558], [-1.585, 10.082, 3.491], [1.597, 0.927, 5.01], [-0.038, 3.736, 5.209], [-1.628, 6.459, 5.097], [-3.217, 9.187, 5.034], [4.724, 0.957, 5.027], [2.693, 3.965, 4.1], [-0.734, 3.468, 7.079], [-0.068, 9.2, 5.109], [1.468, 1.361, 8.565], [0.969, 5.918, 8.475], [-1.608, 1.024, 5.195], [2.735, 3.891, 10.343], [-0.568, 3.463, 10.183], [2.88, 3.773, 6.943], [3.13, 7.357, 3.511], [1.526, 10.086, 3.585], [-0.015, 12.846, 3.488], [-1.488, 15.627, 3.402], [6.351, 7.246, 3.408], [4.331, 9.122, 8.69], [3.159, 12.872, 3.558], [1.588, 15.578, 3.491], [4.77, 6.423, 5.01], [3.135, 9.232, 5.209], [1.545, 11.955, 5.097], [-0.043, 14.683, 5.034], [7.898, 6.453, 5.028], [5.867, 9.46, 4.103], [2.439, 8.964, 7.08], [3.106, 14.696, 5.109], [4.642, 6.86, 8.571], [4.14, 11.417, 8.474], [1.565, 6.52, 5.196], [5.902, 9.394, 10.347], [2.598, 8.963, 10.18], [6.051, 9.27, 6.945]], "held_atoms": [], "kicked_atoms": [21, 32, 33, 35, 36, 37], "direction_of_the_kick": [0, 0, 1], "moves_of_over_0.2_Å_by_the_end_of_the_trial_at_1.24_eV": {"S 0": [0.02, -0.01, 0.47], "S 1": [-0.1, -0.09, 0.33], "S 2": [0.02, 0.04, 0.54], "S 3": [0.01, 0.0, 0.51], "S 4": [0.01, -0.01, 0.5], "S 5": [0.1, -0.03, 0.37], "S 6": [-0.05, -0.1, 0.64], "S 7": [0.03, -0.02, 0.55], "S 8": [-0.01, 0.01, 0.51], "S 9": [0.0, 0.02, 0.5], "S 10": [-0.05, 0.02, 0.57], "S 11": [-0.06, -0.1, 0.48], "S 12": [-0.07, -0.05, 0.49], "S 13": [-0.01, 0.0, 0.5], "S 14": [0.0, 0.02, 0.51], "S 15": [-0.05, 0.05, 0.62], "Mo 16": [0.02, -0.03, 0.44], "Mo 17": [-0.01, 0.01, 0.49], "Mo 18": [0.0, 0.02, 0.53], "Mo 19": [0.03, 0.03, 0.52], "Mo 20": [0.0, 0.03, 0.48], "Mo 21": [0.25, 0.01, 4.3], "Mo 22": [0.03, -0.01, 0.58], "Mo 23": [0.01, -0.01, 0.52], "S 24": [0.0, 0.06, 0.49], "S 25": [-0.05, -0.05, 0.4], "S 26": [-0.02, -0.02, 0.53], "S 27": [0.01, 0.02, 0.53], "S 28": [-0.01, 0.02, 0.49], "S 29": [-0.12, 0.07, 0.25], "S 30": [0.33, 0.02, 0.42], "S 31": [0.01, 0.02, 0.53], "Cl 32": [-0.79, 0.3, 3.58], "Cl 33": [0.97, -0.27, 3.48], "Cl 34": [0.01, -0.01, 0.47], "Cl 35": [-0.92, -0.42, 4.81], "Cl 36": [-0.17, 0.89, 2.67], "Cl 37": [0.56, -0.71, 5.16], "Mo 38": [-0.03, -0.02, 0.6], "Mo 39": [0.01, 0.04, 0.52], "Mo 40": [0.0, 0.02, 0.5], "Mo 41": [-0.01, -0.02, 0.53], "Mo 42": [0.01, -0.01, 0.53], "Mo 43": [-0.07, 0.01, 0.53], "Mo 44": [0.0, 0.01, 0.5], "Mo 45": [0.01, 0.01, 0.5], "S 46": [0.01, -0.02, 0.54], "S 47": [0.01, 0.05, 0.49], "S 48": [-0.01, 0.03, 0.52], "S 49": [0.02, 0.0, 0.51], "S 50": [0.01, -0.01, 0.52], "S 51": [0.09, -0.04, 0.65], "S 52": [-0.01, 0.21, 0.51], "S 53": [0.02, 0.01, 0.51], "Cl 54": [-0.31, -0.02, 0.46], "Cl 55": [0.16, 0.03, 0.6], "Cl 56": [0.01, -0.01, 0.67], "Cl 57": [-0.12, -0.23, 0.6], "Cl 58": [-0.13, 0.18, 0.49], "Cl 59": [0.0, -0.08, 0.61]}}, "run_times": ["r²SCAN relaxation in VASP, 2 runs (60 atoms): 1,373 to 3,827 s each on 16 vCPUs (AMD EPYC).", "single point in VASP (r²SCAN), 9 runs (54 to 60 atoms): 334 to 1,072 s each on 16 vCPUs (AMD EPYC, Intel Xeon).", "single points of a free atom or molecule in VASP, in several spin states (r²SCAN), 6 runs (6 atoms): 121 to 231 s each on 16 vCPUs (AMD EPYC, Intel Xeon).", "a leg of a r²SCAN trajectory in VASP, 23 runs (60 atoms): 975 to 5,010 s each on 16 vCPUs (AMD EPYC, Intel Xeon).", "single points in VASP (r²SCAN, r²SCAN+rVV10, PBEsol, RPBE), 2 runs (54 to 60 atoms): 645 to 1,072 s each on 16 vCPUs (Intel Xeon).", "single points of a free atom or molecule in VASP, in several spin states (r²SCAN, r²SCAN+rVV10, PBEsol, RPBE) (6 atoms): 337 s on 16 vCPUs (Intel Xeon).", "r²SCAN single point in VASP, with Bader's charges by critic2 (60 atoms): 1,025 s on 16 vCPUs (AMD EPYC).", "single points in VASP (r²SCAN, HSE06), 2 runs (54 to 60 atoms): 1,419 to 3,691 s each on 16 vCPUs (AMD EPYC).", "single points of a free atom or molecule in VASP, in several spin states (r²SCAN, HSE06) (6 atoms): 267 s on 16 vCPUs (AMD EPYC)."]}